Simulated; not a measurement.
{"material": "amorphous Hf₅₀Si₂₃Lu₁₄Al₁₃ oxide", "nominal_atomic_percent": {"Al": 4.54, "Hf": 17.45, "Lu": 4.89, "O": 65.1, "Si": 8.03}, "how_its_cells_were_made": "The learned potential PET-MAD-S 1.6 cooled 6 melts of about 100 atoms (starting temperature 4300 to 4400 K) at 94 to 97 K/ps, with its pressure corrected to DFT's, to 45% of their starting temperature, and then to 300 K in a few ps. VASP, in r²SCAN+rVV10 without spin, then relaxed each glass's atoms and volume at 0 K. Springs kept the hot anions from pairing. So fast a quench leaves more disorder than a real glass has, and the composition may really crystallise or unmix.", "cells": 6, "density": {"method": "The volume that VASP's r²SCAN+rVV10 gave after the learned potential's quench.", "known_error": "It was 4% from the measured density (root mean square) in 45 oxide glasses and dense films.", "g_per_cm3": 7.04}, "thermal_conductivity": {"method": "Calculated by the harmonic theory of Allen and Feldman, in r²SCAN+rVV10 without spin, by our plane-wave PAW DFT code. That relaxed each cell's atoms again at its volume, to 0.003 eV/Å, and found its force constants by perturbation theory, at 500 eV and Γ. They were interpolated to 4×4×4 wavevectors, with the long-ranged forces of the Born charges. A mode's diffusivity sums its couplings to the others by the heat flux, and we gave that sum's delta function a Gaussian's standard deviation of 1.2 to 1.3 meV, which is four spacings of the lower half of the modes. The modes have Bose–Einstein statistics, and the structure is frozen at every temperature. Anharmonicity, the long free paths of sound waves, any electrons' heat and a film's interfaces are left out.", "known_error": "It usually reads low, and it failed its check on films. For about 55 bulk oxide glasses at room temperature, it gave a median 0.8 of the measured value, and 0.65 to 1.1 for eight in ten. About a quarter of those were measured as diffusivities, which we multiplied by our own heat capacities. For 19 oxide and nitride films the median was 0.8 too, but that range was 0.5 to 1.6, and it predicted the changes between one laboratory's films no better than assuming none. In–Zn and In–Ga–Zn oxides read 0.45 to 0.75, and no oxide of Hf or Zr could be checked. Other temperatures are nearly unchecked, and the cold values can be much lower still, as Si₃N₄'s was at 100 K.", "numerical_tests": "In tests on three to fourteen oxide cells each, other k-points, a higher cutoff or HSE06 moved the value at 300 K by under 2%. Twice the atoms moved Al₂O₃'s by 2%, and SiO₂'s by −1 ± 8%. VASP's force constants, with our own sum, agreed within 3% in two cells.", "cautions": ["Some of these results are doubtful; see the notes after them."], "at_300_k_w_per_m_k": 0.684, "its_standard_error_over_the_cells": 0.03, "by_cell_at_300_k_w_per_m_k": {"1": 0.73, "2": 0.698, "3": 0.6, "4": 0.612, "5": 0.74, "6": 0.723}, "thermal_diffusivity_at_300_k_mm2_per_s": 0.294, "by_temperature_w_per_m_k": {"100 K": 0.338, "150 K": 0.462, "200 K": 0.559, "250 K": 0.631, "300 K": 0.684, "400 K": 0.753, "500 K": 0.793, "600 K": 0.818}, "notes_on_the_results": {"cautions": ["In cell 4, some interpolated modes away from Γ are imaginary, and are left out.", "In cell 4, halving or doubling the Gaussian changes the value at 100 K by 11%."]}}, "minimum_thermal_conductivity": {"method": "Cahill and Pohl's formula, for comparison, with the speeds of sound from Voigt's averages of VASP's r²SCAN+rVV10 elastic constants. For those a learned potential proposed how the ions follow a strain.", "known_error": "For about 75 oxides and nitrides, the value at 300 K was a median 1.0 times the measured one, and 0.7 to 1.6 for eight in ten. Such cells' Young's moduli average about a fifth under the measured ones, so the speeds are probably a tenth low.", "longitudinal_and_transverse_speeds_km_per_s": [4.73, 2.58], "at_300_k_w_per_m_k": 0.92, "at_high_temperature_w_per_m_k": 1.0}, "thermodynamics": {"method": "Our harmonic sums over the same r²SCAN+rVV10 modes of our DFT code, at constant volume.", "known_error": "They weren't checked against measurements. They leave out anharmonicity, expansion, the glass transition and the configurational entropy.", "heat_capacity_j_per_g_k": {"100 K": 0.134, "150 K": 0.2, "200 K": 0.255, "250 K": 0.297, "300 K": 0.33, "400 K": 0.374, "500 K": 0.401, "600 K": 0.418}, "vibrational_entropy_at_300_k_j_per_k_and_mole_of_atoms": 18.5, "zero_point_energy_mev_per_atom": 77.6}, "vibrations": {"method": "Our sums over the same harmonic r²SCAN+rVV10 modes and Allen–Feldman diffusivities of our DFT code, with the cells pooled. A participation ratio is 1 where all atoms share a mode's energy equally.", "known_error": "They weren't checked against measurements. In four cells of various glasses, VASP's wavenumbers agreed within about 5 cm⁻¹ (root mean square). So small a cell describes the lowest band poorly, and overstates a localised mode's participation ratio.", "columns": ["per cent of the modes", "their mean diffusivity in mm²/s", "per cent of the conductivity at 300 K", "their mean participation ratio at Γ", "per cent of the infrared intensity at Γ, by the Born charges of every cell"], "by_wavenumber_per_cm": {"0 to 100": [9.3, 0.512, 22.6, 0.2, 0.6], "100 to 200": [16.8, 0.32, 24.7, 0.28, 3.8], "200 to 300": [13.8, 0.245, 14.4, 0.36, 11.4], "300 to 400": [12.7, 0.244, 11.8, 0.34, 13.5], "400 to 500": [12.8, 0.255, 10.8, 0.32, 17.8], "500 to 600": [11.1, 0.259, 8.0, 0.3, 15.5], "600 to 700": [7.4, 0.27, 4.6, 0.27, 9.4], "700 to 800": [5.6, 0.173, 1.8, 0.16, 6.6], "800 to 900": [4.0, 0.11, 0.6, 0.09, 6.3], "900 to 1000": [3.8, 0.118, 0.5, 0.08, 7.7], "1000 to 1100": [2.3, 0.137, 0.3, 0.06, 5.7], "1100 to 1200": [0.4, 0.09, 0.0, 0.04, 1.7]}}, "dielectric_response": {"method": "Perturbation theory in r²SCAN+rVV10 by our DFT code, on a shifted 2×2×2 mesh, with the ions' part from the harmonic modes at Γ. One soft mode can dominate that part in a cell, so these are medians over every cell.", "known_error": "These weren't themselves checked against measurements. In 356 oxide cells both constants were a median 2% above those of a method in VASP, whose static constant erred by about 25% against measured oxides. That one was 1.6 to 1.8 times too high for five of nine films with much La or Zr, and only 0.4 to 0.6 of the four highest measured constants, those of Nb₂O₅, SrTa₂O₆, LaLuO₃ and a bismuth borate.", "electronic_dielectric_constant": 3.58, "static_dielectric_constant": 13.5, "mean_born_charges_e": {"Al": 2.99, "Hf": 4.72, "Lu": 3.72, "O": -2.19, "Si": 3.46}}, "run_times": ["r²SCAN+rVV10 relaxation, perturbation theory with a field and Allen–Feldman sums in our DFT code, 6 runs (98 to 103 atoms): 523 to 737 s each on 16 vCPUs (AMD EPYC)."]}